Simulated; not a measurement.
{"formula": "Ni3Sb2S2", "space_group": "I2_13", "property": "orbital make-up of the electronic states", "method": {"name": "r²SCAN, with Löwdin's projections of the states", "program": "our DFT code", "known_error": "In our tests on 61 crystals, our DFT code and VASP agreed within 0.05 eV on a centre and 1 point on a share nine times in ten, but another choice of orbitals often changes a share by 10 to 60% of itself, and typically moves a centre by 0.1 eV, or by 0.3 for an early metal's d and 0.7 for a metal's p."}, "notes": ["Our DFT code projects the states on free atoms' orbitals, made orthogonal by Löwdin's method, and our own script averages over energy, so counts and shares are approximate.", "A shell's centre is the mean energy of the middle 80% of its filled states, over all its element's atoms, and its marks are the means around their 10% and 90% points. Its count includes its share of the bonds, so a formally empty shell has one too.", "Energies are from the Fermi level, and states are counted down to −12 eV, or −17 for Sb 5s, Sb 5p and S 3p. A shell may have gaps between its marks, so its centre is a mean and needn't be a level. Weight in a distant band can pull a mark far out, and the centre too.", "Densities of states are of both spins, and are converged to about 5%, except beside narrow peaks and in dips. Those at the Fermi level are averaged over about 0.1 eV, so beside a steep edge they take in its tail.", "The rest of the states lies in shells that aren't named, such as most elements' outer s, or in no orbital, as between the atoms. Most metals' empty p shells aren't projected on, so their neighbours' counts and shares take in part of that weight.", "These states are calculated without spin–orbit coupling, which would split Sb 5p."], "caution": "The crystal's structure or ground state is in some doubt; see the notes after the results.", "values": {"filled_shells": {"Ni 3d": {"electrons_per_atom": 8.8, "centre_eV": -2.35, "lower_mark_eV": -4.4, "upper_mark_eV": -1.1}, "Sb 5s": {"electrons_per_atom": 1.8, "centre_eV": -9.64, "lower_mark_eV": -10.8, "upper_mark_eV": -3.4}, "Sb 5p": {"electrons_per_atom": 3.2, "centre_eV": -3.82, "lower_mark_eV": -6.9, "upper_mark_eV": -1.1}, "S 3p": {"electrons_per_atom": 4.6, "centre_eV": -4.51, "lower_mark_eV": -6.7, "upper_mark_eV": -1.3}}, "states_at_the_fermi_level_per_eV_per_atom": 0.27, "mean_states_per_eV_per_atom_in_ranges_from_the_fermi_level": {"−1.5 to 0 eV": 0.69, "−0.3 to 0 eV": 0.3, "0 to 0.3 eV": 0.25, "0 to 1.5 eV": 0.51}, "shares_at_the_fermi_level_percent": {"Ni 3d": 42, "Sb 5p": 30, "S 3p": 17, "Sb 5s": 5, "the rest": 7}, "states_at_the_fermi_level_per_eV_per_atom_of_its_element": {"Ni 3d": 0.26, "Sb 5s": 0.045, "Sb 5p": 0.28, "S 3p": 0.16}}, "structure": {"cell": {"a": 7.833}, "sites": [["Ni", "12b", 0.2796, 0, 0.25], ["Sb", "8a", 0.0106, 0.0106, 0.0106], ["S", "8a", 0.2751, 0.2751, 0.2751]], "relaxed_in": "r²SCAN", "starting_structure": "a calculated one, made by putting other elements into a structure from the Materials Project or the Crystallography Open Database and relaxing it with the learned potential PET-OMat"}, "ground_state": {"method": "r²SCAN", "program": "our DFT code", "energy_above_hull_meV_per_atom": 35, "magnetic_order": "none"}, "notes_on_the_results": {"notes": ["Within 1.5 eV of the Fermi level the density of states, per eV and atom and averaged over about 0.1 eV, is highest (1.25) at −1.25 eV. It stays above half of that from −2.63 to −0.78 eV, which reaches beyond those 1.5 eV. Within 1.5 eV of the Fermi level it is lowest (0.21) at +0.35 eV.", "The remaining notes are on the crystal's structure and ground state.", "Another structure of this formula, one built by analogy with a form of Ni₃Bi₂S₂, in space group C2/m, lies 6 meV per atom below the crystal."]}, "run_times": {"this_property": ["Our DFT code, r²SCAN single point with density of states (14 atoms, 7×7×7 k-mesh, 12×12×12 k-mesh for the density of states): 50 s on 16 vCPUs (Intel Xeon)."]}}